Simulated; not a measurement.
{"formula": "La4Cu6MnS10", "space_group": "P-1", "property": "the paramagnet's gap, local moments and mass enhancement, from its d electrons' repulsion", "method": {"name": "DFT+DMFT, starting from the crystal as relaxed in r²SCAN", "program": "w2dynamics 1.1.5; Quantum ESPRESSO 7.5; TRIQS 4.0.2", "settings": {"double_counting": "following", "kelvin": 600, "anion_u": true}, "run_in": "r²SCAN+DMFT at 600 K", "by_quantity": ["band gap: r²SCAN+DMFT at 600 K, paramagnetic"], "in_general": "Dynamical mean-field theory solves open d shells' density–density repulsion by quantum Monte Carlo, without magnetic order, spin–orbit coupling or correlations between atoms. It starts from DFT, with a fixed U lowering anions' p levels. U is from linear response (±0.5 eV), and J 70% of the atom's. Gaps are mostly within 1 eV of measurement (Fe₂O₃'s is nearly doubled), γ within about threefold. Some Mott insulators stay metallic. Its bands are r²SCAN's, or PBEsol's if that loop fails, lets a d count run away or loses a high spin. In our tests, whose pseudopotentials kept their model core charges, its gaps on r²SCAN's and PBEsol's bands differed by up to about 0.8 eV, either way. On r²SCAN's bands with those pseudopotentials, over a third of the high-spin oxides of Mn, Fe and Co didn't settle, and so got no values. On PBEsol's, the fluoride MnF₂'s gap is 2 to 4 eV too narrow. Quantum ESPRESSO gives the bands and U. TRIQS gives the orbitals and lattice sums, and w2dynamics the Monte Carlo, which TRIQS repeats. Our own scripts run the loop, fit the self-energy, and derive gaps, masses and γ.", "caveats": ["A broad band may give none, though it holds many states. The gap is found from a self-energy that is continued from imaginary frequencies, so gaps that differ by under about 0.4 eV may differ only by noise.", "Hund's coupling, the double counting and the use of a U on anions were chosen here to suit measured gaps, masses and heat capacities, perhaps including this crystal's."]}, "structure": {"cell": {"a": 6.604, "b": 7.301, "c": 8.822, "alpha": 83.56, "beta": 74.3, "gamma": 89.86}, "sites": [["La", "2i", 0.2234, 0.426, 0.6722], ["La", "2i", 0.4421, 0.0899, 0.2523], ["Cu", "2i", 0.057, 0.8391, 0.5492], ["Cu", "2i", 0.1671, 0.4041, 0.0734], ["Cu", "2i", 0.2764, 0.7039, 0.1543], ["Mn", "1a", 0, 0, 0], ["S", "2i", 0.0293, 0.9142, 0.283], ["S", "2i", 0.1802, 0.4069, 0.3315], ["S", "2i", 0.1804, 0.6924, 0.9187], ["S", "2i", 0.372, 0.2056, 0.9258], ["S", "2i", 0.41, 0.7707, 0.4997]], "relaxed_in": "r²SCAN", "starting_structure": "a measured one from the Crystallography Open Database"}, "values": {"paramagnet's_state_by_DMFT_(insulator_semimetal_bad_metal_damped_metal_or_Fermi_liquid)": "insulator", "paramagnet's_gap_by_DMFT_in_eV": 2.0, "magnetic_ions'_share_of_the_states_at_the_poorer_edge_of_the_gap_by_DMFT_taken_as_0_if_there_is_no_gap_or_a_wide_band_sets_it_in_%": 1, "mass_enhancement_by_DMFT": null, "electronic_heat_capacity_coefficient_γ_by_DMFT_per_formula_unit_in_mJ/(mol_K²)": null, "paramagnet's_largest_lasting_local_moment_along_one_axis_by_DMFT_in_μB": 4.8, "largest_instantaneous_local_moment_along_one_axis_by_DMFT_in_μB": 4.82}, "notes_on_the_results": {"notes": ["The paramagnet is an insulator, with a gap of 2.0 eV, where the bands have none. In their nearest 0.5 eV, the main bodies of states are 5% Mn d on the filled side and 1% Mn d on the empty one.", "Mn's d shell holds 5.10 electrons with its share of the bonds (5.73 in the bands), and that number fluctuates by ±0.41. Electrons in each orbital (x and y lie about along the site's four shortest bonds): t₂g 1.01; t₂g (dxz) 1.01; t₂g 1.01; eg (dz²) 1.03; eg (dx²−y²) 1.04.", "Mn's moment is 4.82 μB at any instant, as a root mean square along one axis, and 4.80 μB of that lasts rather than being screened. Its d states peak at about −3.4 and +3.0 eV from the middle of the gap. Peaks that lie over 1 eV away are rough, and may merge. A broad band may give none, though it holds many states. The gap is found from a self-energy that is continued from imaginary frequencies, so gaps that differ by under about 0.4 eV may differ only by noise."]}, "run_times": {"this_calculation": ["Quantum ESPRESSO, DFPT@PBEsol linear-response Hubbard U with its ground state, 2 runs (21 atoms, 1 perturbed atom): 5.6 min (coarse k- and q-meshes) and 36 min (coarse k-mesh, q-mesh spanning at least 12 Å) on 16 vCPUs."]}}